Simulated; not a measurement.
{"formula": "UBe13", "space_group": "Fm-3c", "property": "orbital make-up of the electronic states", "method": {"name": "r²SCAN, with Löwdin's projections of the states", "program": "our DFT code", "known_error": "In our tests on 61 crystals, our DFT code and VASP agreed within 0.05 eV on a centre and 1 point on a share nine times in ten, but another choice of orbitals often changes a share by 10 to 60% of itself, and typically moves a centre by 0.1 eV, or by 0.3 for an early metal's d and 0.7 for a metal's p."}, "notes": ["Our DFT code projects the states on free atoms' orbitals, made orthogonal by Löwdin's method, and our own script averages over energy, so counts and shares are approximate.", "A shell's centre is the mean energy of the middle 80% of its filled states, over all its element's atoms, and its marks are the means around their 10% and 90% points. Its count includes its share of the bonds, so a formally empty shell has one too.", "Energies are from the Fermi level, and states are counted down to −12 eV, or −17 for U 6d. A shell may have gaps between its marks, so its centre is a mean and needn't be a level. Weight in a distant band can pull a mark far out, and the centre too.", "In reality the 5f states of U are much changed by spin–orbit coupling and by correlation, which are left out, so their figures are only a rough guide.", "Densities of states are of both spins, and are converged to about 5%, except beside narrow peaks and in dips. Those at the Fermi level are averaged over about 0.1 eV, so beside a steep edge they take in its tail.", "The d shell of U is wide enough to take in part of the neighbours' states, so its weight in the filled states and at the Fermi level can be too high.", "The remaining notes are on the crystal's structure and ground state.", "A partly filled 5f shell has several states in r²SCAN, and a calculation can end in one that is up to 0.1 eV per atom above the lowest, with another gap and another ranking of the magnetic orders. In our tests, r²SCAN's volumes for metals with moments on uranium ran from 4% too small to 7% too large.", "DFT can miss strong correlation in the 5f bands of uranium, so the real states at the Fermi level may be quite different.", "r²SCAN can give a metal moments that are too large, or that the real one lacks, and can choose the wrong order."], "caution": "Some of these results are doubtful; see the notes after them.", "structure": {"cell": {"a": 10.227}, "sites": [["U", "8a", 0.25, 0.25, 0.25], ["Be", "8b", 0, 0, 0], ["Be", "96i", 0, 0.1146, 0.1763]], "relaxed_in": "r²SCAN", "starting_structure": "a measured one from the Crystallography Open Database"}, "values": {"filled_shells": {"U 6d": {"electrons_per_atom": 2.7, "centre_eV": -2.8, "lower_mark_eV": -6.2, "upper_mark_eV": -0.5}, "U 5f": {"electrons_per_atom": 2.7, "centre_eV": -0.5, "lower_mark_eV": -2.1, "upper_mark_eV": -0.2}}, "states_at_the_fermi_level_per_eV_per_atom": 0.22, "mean_states_per_eV_per_atom_in_ranges_from_the_fermi_level": {"−1.5 to 0 eV": 0.3, "−0.3 to 0 eV": 0.4, "0 to 0.3 eV": 0.23, "0 to 1.5 eV": 0.31}, "shares_at_the_fermi_level_percent": {"U 5f": 34, "U 6d": 14, "the rest": 51}, "states_at_the_fermi_level_per_eV_per_atom_of_its_element": {"U 6d": 0.43, "U 5f": 1.04}}, "ground_state": {"method": "r²SCAN", "program": "our DFT code", "energy_above_hull_meV_per_atom": 0, "magnetic_order": "antiferromagnetic"}, "notes_on_the_results": {"notes": ["Within 1.5 eV of the Fermi level the density of states, per eV and atom and averaged over about 0.1 eV, is highest (0.64) at −0.30 eV. It stays above half of that from −0.62 to −0.12 eV. Within 1.5 eV of the Fermi level it is lowest (0.087) at −0.90 eV.", "The rest of the states lies in shells that aren't named, such as most elements' outer s, or in no orbital, as between the atoms. At the Fermi level it is so large that the named shells are a poor description. Most metals' empty p shells aren't projected on, so their neighbours' counts and shares take in part of that weight.", "The remaining notes are on the crystal's structure and ground state.", "The ground state's moments on uranium are the spins alone, without the orbital moments that spin–orbit coupling brings. The real moments on uranium, and their order, may be quite different, and in many such metals they vanish."]}, "run_times": {"this_property": ["Our DFT code, r²SCAN single point with density of states (28 atoms, 6×6×6 k-mesh, 11×11×11 k-mesh for the density of states, spin-polarised): 42 s on 16 vCPUs (AMD EPYC)."]}}